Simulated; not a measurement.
{"formula": "Rb2FePu3O12", "space_group": "C2/m", "property": "relaxed structure and formation energy", "method": {"name": "r²SCAN+U (U = 2.5 eV on Fe and 1 eV on Pu)", "program": "dft", "known_error": "On 18 oxides and halides of Np and Pu in our tests, each left out of the fit of its elements' energies, it missed measured formation enthalpies by 0.04 eV per atom on average, but, partly against estimated enthalpies, it put some halides 0.05 to 0.27 too low."}, "notes": ["A learned potential took the relaxation's first steps, and DFT finished it. No distortion of lower symmetry was looked for, except any that an order of spins or orbitals brings, so the crystal may be unstable against one.", "The values with spin–orbit coupling rest on a further run, with no atom moved and the spins started along c. All the others leave it out.", "The hull is built from a list of measured and predicted phases of these elements, in the same method. Most of those were relaxed by a learned potential and then loosely by DFT, which in a few left the potential's cell as it was.", "The energies of the metals with a U, and of O₂, F₂ and Cl₂, each have a shift that is fitted to measured formation enthalpies.", "The density takes Pu's mass number as 244.", "A label such as Pu1 counts that element's sites, in the structure's order.", "The formation energy is relative to bcc Rb, Fe's fitted energy, Pu's fitted energy and O₂'s fitted energy.", "Our list of phases has no other structure of this formula, so none was compared.", "The moments on plutonium are the spins alone, without the orbital moment, which opposes the spin and is usually as large or larger. The real moments on plutonium, and their order, may be quite different, or they may vanish.", "Plutonium has no stable isotope, so this crystal is radioactive.", "The formation energy isn't corrected for spin–orbit coupling.", "In our tests on oxides, the gap in r²SCAN with a U missed measured ones by 0.5 eV on average, and was about as often too wide as too narrow.", "With spin–orbit coupling a gap in r²SCAN+U is usually too narrow, so it needn't be nearer the real one than the gap without.", "r²SCAN+U can choose the wrong magnetic order, or give one to a crystal that really has none.", "With a U, an order of the d orbitals can distort a crystal far more than it really does."], "caution": "Some of these results are doubtful; see the notes after them.", "structure": {"cell": {"a": 12.564, "b": 7.868, "c": 7.3, "beta": 120.85}, "sites": [["Rb", "4i", 0.3772, 0, 0.6576], ["Fe", "2a", 0, 0, 0], ["Pu", "2c", 0, 0, 0.5], ["Pu", "4e", 0.25, 0.25, 0], ["O", "4i", 0.0643, 0, 0.318], ["O", "4i", 0.3202, 0, 0.0454], ["O", "8j", 0.12, 0.1806, 0.0529], ["O", "8j", 0.1421, 0.2066, 0.6957]], "relaxed_in": "r²SCAN+U (U = 2.5 eV on Fe and 1 eV on Pu)", "before_relaxation": {"source": "a calculated one from the Alexandria database", "space_group": "R-3m", "cell": {"a": 7.844, "c": 17.725}, "sites": [["Rb", "6c", 0, 0, 0.3693], ["Fe", "3a", 0, 0, 0], ["Pu", "9d", 0.5, 0, 0.5], ["O", "18h", 0.123, 0.877, 0.9372], ["O", "18h", 0.1274, 0.8726, 0.1948]]}}, "values": {"formation_energy_eV_per_atom": -2.31, "energy_above_hull_meV_per_atom": 101, "band_gap_eV": 1.15, "gap_is_direct": false, "least_direct_gap_eV": 1.17, "density_g_per_cm3": 6.17, "volume_Å3_per_atom": 17.21, "magnetic_order": "ferromagnetic", "kind_of_order_is_decided_in_this_method": true, "net_moment_μB_per_formula_unit": 10.0, "band_gap_with_spin_orbit_eV": 0.81, "dimensions_of_bonding": 3, "is_polar": false, "nearest_neighbours_Å": {"Pu–O": 1.88, "Fe–O": 1.96, "Rb–O": 3.26}, "neighbours": {"Rb": "9 O at 3.26 to 3.51 Å [4 more O at 3.86 to 3.94 Å]", "Fe": "6 O (4 at 1.96 and 2 at 2.03 Å) [FeO₆ octahedron]", "Pu1": "6 O (2 at 1.88 and 4 at 2.29 Å, the nearest two 180° apart) [PuO₆ octahedron, uneven bonds]", "Pu2": "6 O (2 at 1.94, 2 at 1.95 and 2 at 2.11 Å) [PuO₆ octahedron]", "O1 and O3": "1 Pu at 1.88 to 1.94 Å, 1 Fe at 1.96 to 2.03 Å and 1 Rb at 3.27 to 3.41 Å", "O2": "2 Pu at 2.11 Å (137° apart) and 2 Rb at 3.26 and 3.27 Å", "O4": "2 Pu at 1.95 and 2.29 Å (134° apart) and 2 Rb at 3.38 and 3.51 Å"}, "shortest_distances_of_other_pairs_Å": {"Fe–Pu": 3.65, "Pu–Pu": 3.91}, "lowest_mixture_of_other_formulas": [{"formula": "Rb2Pu2O7", "space_group": "P-1", "share_of_atoms": 0.611, "formation_energy_eV_per_atom": -2.572, "structure_is_by_analogy": true}, {"formula": "PuO2", "space_group": "Fm-3m", "share_of_atoms": 0.167, "formation_energy_eV_per_atom": -3.613, "structure_is_from": "the Materials Project"}, {"formula": "Fe2O3", "space_group": "R-3c", "share_of_atoms": 0.139, "formation_energy_eV_per_atom": -1.703, "structure_is_from": "the Materials Project"}, {"formula": "O2", "share_of_atoms": 0.083}], "energy_above_that_mixture_meV_per_atom": 101}, "notes_on_the_results": {"notes": ["The crystal's relaxation began in space group R-3m with 18 atoms in the primitive cell, and didn't keep that symmetry.", "Through its 6 O, Fe shares corners with 6 Pu. Through its 6 O, each Pu shares corners with 2 Fe and 4 Pu (Pu–O–Pu 134 to 137°). That count leaves out Rb.", "Occupations of the d and f shells' natural orbitals, out of 1 for each spin, with U = 2.5 eV on Fe and 1 eV on Pu: Fe, majority 0.99 × 3, 0.98, 0.97 and minority 0.28, 0.24, 0.10, 0.09 × 2; Pu1, majority 0.99, 0.98, 0.97, 0.61, 0.25 × 2, 0.09 and minority 0.35, 0.17, 0.15, 0.07, 0.05, 0.03, 0.00; Pu2, majority 0.99, 0.58, 0.57, 0.39, 0.26, 0.25, 0.24 and minority 0.39, 0.36, 0.26, 0.21, 0.18, 0.17, 0.00. These 5f orbitals are found without spin–orbit coupling, which would mix them, so the real states are combinations of them.", "The electrons with a U may settle in several states, and this is the lowest that a search found in this cell. The orbitals with a U have less symmetry than the starting structure, and the atoms were free to follow.", "The band gap is indirect, from the zone-boundary point k = (0, 0, 0.5) to the zone-boundary point k = (1, 0, −0.5). Both edges of the gap belong to the majority spin. The least direct gap within one spin lies at a point near k = (0.41, 0, −0.62). Here k is in the reciprocal axes of the conventional cell."]}, "run_times": {"relaxation_and_ground_state": ["The learned potential PET-OMat, first guess at the structure, which DFT may not use (18 atoms): 10 s on 4 vCPUs (AMD EPYC).", "r²SCAN+U single point, 20 runs (18 atoms): from 34 s (24 k-points, spin-polarised, light settings) to 3.1 min (50 k-points, spin-polarised) on 4 vCPUs (Intel Xeon), summing to 31 min.", "r²SCAN+U single point, 20 runs (spin-polarised): from 13 s (36 atoms, 15 k-points, light settings) to 7.3 min (36 atoms, 96 k-points) on 16 vCPUs, summing to 21 min.", "r²SCAN+U single point (72 atoms, 48 k-points, spin-polarised): 19 min on 32 vCPUs (Intel Xeon).", "r²SCAN+U search for the lowest filling of the orbitals, 3 runs (18 atoms, 2×2×2 k-mesh, spin-polarised, light settings): 29 s to 14 min each on 4 vCPUs (Intel Xeon), summing to 29 min.", "r²SCAN+U relaxation, 4 runs (spin-polarised): from 3.6 min (18 atoms, 60 k-points, 8 steps) to 35 min (72 atoms, 12 k-points, 24 steps) on 16 vCPUs, summing to 54 min.", "r²SCAN+U single point with band energies, 4 runs (18 atoms, spin-polarised): from 20 s (24 k-points, bands at 16 k-points) to 1.9 min (192 k-points, bands at 94 k-points) on 16 vCPUs, summing to 5.4 min.", "r²SCAN+U+SOC single point with band energies, 2 runs (18 atoms, 24 k-points): 73 s (bands at 16 k-points) and 10 min (with a search for the band edges over many further k-points) on 16 vCPUs.", "Together these used 39 vCPU-hours."]}}